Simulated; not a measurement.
{"formula": "CuPd2O5", "space_group": "C2/c", "property": "band gap", "method": {"name": "HSE06, without phonons or spin–orbit coupling", "program": "dft", "known_error": "In our tests on nine magnetic oxides of copper, HSE06's gap was always wider than the measured one, by 1.4 eV on average."}, "notes": ["Whether the gap is direct is judged in the zone of the magnetic cell, which is twice as large as the crystal's primitive cell and folds its bands.", "The remaining notes are on the crystal's structure and ground state.", "r²SCAN binds monovalent Cu in oxides too weakly against divalent Cu and the metal, by about 0.1 eV for each Cu atom in our test against measurement. So it makes Cu₂O unstable against CuO and Cu, though the real one is stable.", "r²SCAN can choose the wrong magnetic order, or give one to a crystal that really has none."], "caution": "The crystal's structure or ground state is in some doubt; see the notes after the results.", "values": {"band_gap_eV": 1.61, "gap_type": "indirect, but nearly direct", "least_direct_gap_eV": 1.63, "sizes_of_the_largest_moments_within_atomic_spheres_μB": {"Cu": 0.7}}, "structure": {"cell": {"a": 10.551, "b": 5.057, "c": 6.988, "beta": 113.59}, "sites": [["Cu", "4a", 0, 0, 0], ["Pd", "8f", 0.1862, 0.4965, 0.3806], ["O", "4e", 0, 0.3075, 0.25], ["O", "8f", 0.1299, 0.1549, 0.9369], ["O", "8f", 0.1874, 0.3092, 0.6299]], "relaxed_in": "r²SCAN", "starting_structure": "a calculated one from the Open Quantum Materials Database"}, "ground_state": {"method": "r²SCAN", "program": "dft", "energy_above_hull_meV_per_atom": 81, "band_gap_eV": 0.39, "magnetic_order": "antiferromagnetic", "kind_of_order_is_decided_in_this_method": false}, "notes_on_the_results": {"notes": ["The remaining notes are on the crystal's structure and ground state.", "The magnetic order is undecided, since the lowest states are too close to rank with confidence.", "The gap depends on the order: in r²SCAN and on the same k-points, another state, with a net moment of 1.0 μB per formula unit, has a gap that is 0.10 eV narrower."]}, "run_times": {"this_property": ["HSE06 single point with band energies (32 atoms, 24 k-points, bands at 5 k-points, spin-polarised): 73 s on 16 vCPUs (AMD EPYC)."]}}